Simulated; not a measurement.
{"formula": "GdYTi2O7", "space_group": "Fd-3m", "property": "random alloy", "of": {"alloy": "(Gd1-xYx)2Ti2O7", "x": 0.5}, "method": {"name": "r²SCAN on a special quasirandom cell of 88 atoms, at 0 K and without the entropy of mixing; the gap is HSE06's without spin–orbit coupling, from that cell's highest filled level to its lowest empty one", "program": "The DFT code, and icet 4.0 for the arrangement", "known_error": "In our tests on 35 oxides of early transition metals to which it gave over 4 eV, HSE06's gap was always wider than the measured one, mostly an edge of absorption, by 1.0 eV on average."}, "notes": ["The gap is that of one small arrangement, whose outermost levels may lie on a few atoms, so it can differ in a larger cell.", "r²SCAN can choose the wrong magnetic order for an end member, or give one to a crystal that really has none.", "The distances are means over each shared site's 8 nearest atoms."], "caution": "Some of these results are doubtful; see the notes after them.", "structure": {"origin_choice": 2, "cell": {"a": 10.137}, "sites": [[{"Gd": 0.5, "Y": 0.5}, "16c", 0, 0, 0], ["Ti", "16d", 0.5, 0.5, 0.5], ["O", "8a", 0.125, 0.125, 0.125], ["O", "48f", 0.4214, 0.125, 0.125]], "relaxed_in": "r²SCAN", "starting_structure": "one between the relaxed Gd2Ti2O7 and Y2Ti2O7, both begun in the structure of Gd2Ti2O7, which is a calculated one from the Materials Project"}, "values": {"band_gap_eV": 4.47, "mixing_energy_meV_per_atom": 0.1, "interaction_parameter_eV_per_shared_site": 0.002, "formation_energy_eV_per_atom": -3.618, "net_spin_moment_μB_per_atom": 0.0, "mean_sizes_of_spin_moments_in_atomic_spheres_μB": {"Gd": 6.83}, "density_g_per_cm3": 5.79, "volume_Å3_per_atom": 11.84, "volume_above_vegards_law_percent": 0.0, "mean_nearest_neighbour_distances_Å": {"Gd–O": 2.43, "Y–O": 2.41}}, "ground_state": {"method": "r²SCAN", "program": "dft", "energy_above_hull_meV_per_atom": 4}, "notes_on_the_results": {"notes": ["By a learned potential, Gd2Ti2O7 would distort in this structure and gain 2 meV per atom. Its energy and volume leave that out, while the alloy's cell was free to distort, so the mixing energy may be too low, and the departure from Vegard's law may be the distortion's.", "Among measured and predicted phases the hull is of Gd2Ti2O7 (Fd-3m) and Y2Ti2O7 (P2_1), and lies 4 meV per atom below the end members in this structure, from which the mixing energy is taken.", "The cell's spins were started in the antiferromagnetic order that was found for Gd2Ti2O7. No other start was tried, so a lower state may exist, and a real alloy's spins may be disordered. The mixing energy is taken from each end member's own lowest state, which for Y2Ti2O7 has no moments.", "The structure is the supercell's average, in Gd2Ti2O7's symmetry, and the atoms lie up to 0.05 Å from its sites. A learned potential took the relaxation's first steps, and DFT finished it.", "The formation energy is relative to ferromagnetic hcp Gd, hcp Y (ferromagnetic in r²SCAN, unlike the real metal; the moments lower that metal by about 40 meV per Y atom), ω-Ti (lower in r²SCAN than its usual form) and O₂ molecules.", "The Y₂Ti₂O₇ on the hull lies 9 meV per atom below a measured form, which is in space group Fd-3m (COD 4030878)."]}, "run_times": {"this_property": ["r²SCAN single point, 4 runs (22 atoms, 4×4×4 k-mesh, spin-polarised): from 10 s to 14 s (both of those: light settings) on 4 vCPUs (AMD EPYC), summing to 47 s.", "r²SCAN single point, 5 runs (spin-polarised): from 10 s (22 atoms, 6×6×6 k-mesh) to 22 s (44 atoms, 32 k-points, light settings) on 16 vCPUs (AMD EPYC), summing to 80 s.", "r²SCAN relaxation (22 atoms, 4×4×4 k-mesh, spin-polarised, 5 steps): 10 s on 16 vCPUs (AMD EPYC).", "r²SCAN single point with band energies, 2 runs (22 atoms, 6×6×6 k-mesh, spin-polarised): 20 s (bands at 8 k-points) and 26 s (bands at 51 k-points) on 16 vCPUs (AMD EPYC).", "The learned potential PET-MAD, first guess at the structure, which DFT may not use (22 atoms): 15 s on 4 vCPUs (Intel Xeon).", "r²SCAN single point, 2 runs (22 atoms): 10 s (4×4×4 k-mesh, spin-polarised) and 12 s (6×6×6 k-mesh) on 4 vCPUs (AMD EPYC).", "r²SCAN single point (88 atoms, 45 k-points, spin-polarised): 4.5 min on 16 vCPUs (AMD EPYC).", "r²SCAN relaxation (22 atoms, 4×4×4 k-mesh, 5 steps): 13 s on 4 vCPUs (AMD EPYC).", "r²SCAN relaxation (88 atoms, 12 k-points, spin-polarised, 6 steps): 2.9 min on 16 vCPUs (AMD EPYC).", "r²SCAN single point with band energies, 2 runs (22 atoms, 4×4×4 k-mesh): 8 s (bands at 5 k-points) and 10 s (bands at 20 k-points) on 4 vCPUs (AMD EPYC).", "r²SCAN single point with band energies, 2 runs (88 atoms, 45 k-points, spin-polarised): 5.5 min (bands at 14 k-points) and 8.1 min (bands at 36 k-points) on 16 vCPUs (AMD EPYC).", "The learned potential PET-OMat, relaxations of the shaken end members, with the choice of their supercell (88 atoms): 84 s on 4 vCPUs (Intel Xeon).", "icet and the learned potential PET-OMat, search for a special quasirandom structure, and its relaxation to start DFT from (88 atoms): 62 s on 4 vCPUs (Intel Xeon).", "HSE06 single point with band energies (88 atoms, 8 k-points, bands at 1 k-point, spin-polarised): 3.6 min on 32 vCPUs (AMD EPYC).", "Together these used 8.4 vCPU-hours.", "Its runs, timed or not, include those on its pure end members."]}}